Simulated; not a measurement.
{"formula": "CaMg5Se6", "space_group": "C2/m", "property": "refractive index and optical absorption", "method": {"name": "r²SCAN by independent particles, moved to HSE06's gap, without excitons, local fields, phonons or spin–orbit coupling", "program": "dft", "known_error": "In our tests on 54 crystals with direct gaps over 1.2 eV, it missed the refractive index measured below the gap by 3% on average, while Abbe numbers were about a quarter too high, and absorption near the edge was often only half the measured."}, "notes": ["The onsets share the error of HSE06's gap. In our tests on 150 semiconductors to which it gave 1 to 4 eV, HSE06 missed the measured gap by 0.3 eV on average, and was up to about 1 eV too narrow in ionic ones.", "Coordinates of k are in the reciprocal axes of the conventional cell.", "The remaining notes are on the crystal's structure and ground state.", "The gap in r²SCAN is typically 20 to 30% too narrow, by our tests."], "caution": "Some of these results are doubtful; see the notes after them.", "values": {"refractive_index_at_long_wavelengths": 2.41, "electronic_permittivity": 5.79, "refractive_index_at_589_nm": 2.53, "birefringence_at_long_wavelengths": 0.002, "birefringence_at_589_nm": 0.003, "abbe_number": 16, "onset_of_direct_absorption_at_1_per_μm_eV": 3.47, "onset_above_band_gap_eV": 0.43, "onset_of_direct_absorption_at_10_per_μm_eV": 4.38, "direct_absorption_at_589_nm_per_μm": 0, "efficiency_of_an_ideal_solar_cell_0.5_μm_thick_by_direct_absorption_percent": 1.2}, "structure": {"cell": {"a": 6.803, "b": 11.792, "c": 6.801, "beta": 109.43}, "sites": [["Ca", "2a", 0, 0, 0], ["Mg", "2d", 0, 0.5, 0.5], ["Mg", "4g", 0, 0.3321, 0], ["Mg", "4h", 0, 0.166, 0.5], ["Se", "4i", 0.259, 0, 0.7401], ["Se", "8j", 0.2409, 0.327, 0.7446]], "relaxed_in": "r²SCAN", "starting_structure": "a calculated one from the Alexandria database"}, "ground_state": {"method": "r²SCAN", "program": "dft", "energy_above_hull_meV_per_atom": 26, "magnetic_order": "none"}, "notes_on_the_results": {"notes": ["Every transition is moved up by 0.16 eV, which makes the least direct gap 3.37 eV, as in HSE06. The band gap in HSE06 is 3.03 eV, and without phonons nothing is absorbed between the two.", "The transition across r²SCAN's least direct gap, at a point near k = (0, 0.89, 0), is forbidden or nearly so: its Kane energy 2|p|²/m is under 0.01 eV. The first transition at that point whose mean Kane energy is 1 eV or more lies 1.35 eV higher.", "The polarisations' onsets lie close together: their spread, from where one reaches 1 per μm to where all do, is 0.02 eV.", "Up to 10 eV, the mean ε₂, smoothed by 0.1 eV, has a peak of 16 at 5.6 eV.", "Sunlight (AM1.5G) offers 1.7 mA/cm² above the band gap of 3.03 eV, of which a film 500 nm thick on a mirror, with no reflection at its front, absorbs 0.5 by direct transitions. With only the radiative loss of a perfect absorber with that gap, a film's efficiency would be 1.2%. With so indirect a gap a real film also absorbs with a phonon's help, as silicon does, and could be far more efficient.", "Spin–orbit coupling, which is left out, narrows the least direct gap by 0.14 eV, and may move the onsets by as much."]}, "run_times": {"this_property": ["HSE06 single point with band energies (12 atoms, 36 k-points, bands at 3 k-points): 27 s on 16 vCPUs (AMD EPYC).", "r²SCAN single point with independent-particle optics, 2 runs (12 atoms, 4×4×4 k-mesh): 20 s (1 k-point for the optics, 28 empty bands) and 14 min (54 empty bands, k·p interpolation between the k-points) on 4 vCPUs (AMD EPYC).", "Together these used 65 vCPU-minutes."]}}